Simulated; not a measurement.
{"formula": "SrAuAs", "space_group": "P-6m2", "property": "relaxed structure and formation energy", "method": {"name": "r²SCAN+rVV10", "program": "dft"}, "notes": ["A learned potential took the relaxation's first steps, and DFT finished it. No distortion of lower symmetry was looked for, except any that an order of spins or orbitals brings, so the crystal may be unstable against one.", "The values with spin–orbit coupling rest on a further run, with no atom moved. All the others leave it out.", "The hull is built from a list of measured and predicted phases of these elements, in the same method. Most of those were relaxed by a learned potential and then loosely by DFT, which in a few left the potential's cell as it was.", "In our tests the cohesive energies of 22 transition metals missed by 0.4 eV per atom on average, and a compound carries its elements' errors in proportion.", "The states at the Fermi level are averaged over about 0.1 eV.", "A label such as Sr1 counts that element's sites, in the structure's order.", "The formation energy is relative to fcc Sr (ferromagnetic in r²SCAN+rVV10, unlike the real metal; the moments lower that metal by about 8 meV per Sr atom), fcc Au and grey As."], "values": {"formation_energy_eV_per_atom": -1.044, "energy_above_hull_meV_per_atom": 9, "cohesive_energy_eV_per_atom": 3.98, "band_gap_eV": 0.0, "states_at_fermi_level_per_eV_per_atom": 0.05, "unenhanced_sommerfeld_coefficient_mJ_per_K2_per_mol_of_atoms": 0.12, "density_g_per_cm3": 8.16, "volume_Å3_per_atom": 24.37, "magnetic_order": "none", "formation_energy_with_spin_orbit_eV_per_atom": -1.05, "band_gap_with_spin_orbit_eV": 0.0, "states_at_fermi_level_with_spin_orbit_per_eV_per_atom": 0.04, "dimensions_of_bonding": 3, "is_polar": false, "nearest_neighbours_Å": {"Au–As": 2.58, "Sr–As": 3.31, "Sr–Au": 3.32}, "neighbours": {"Sr1": "6 Au at 3.32 Å and 6 As at 3.38 Å [SrAs₆ trigonal prism]", "Sr2": "6 As (3 at 3.31 and 3 at 3.33 Å) and 6 Au (3 at 3.33 and 3 at 3.36 Å) [SrAs₆ octahedron, angles 84 to 95°]", "Au1": "3 As at 2.58 Å and 6 Sr at 3.33 Å [AuAs₃ trigonal plane]", "Au2": "3 As at 2.58 Å and 6 Sr (3 at 3.32 and 3 at 3.36 Å) [AuAs₃ trigonal plane]", "As1": "3 Au at 2.58 Å and 6 Sr at 3.33 Å", "As2": "3 Au at 2.58 Å and 6 Sr (3 at 3.31 and 3 at 3.38 Å)"}, "lowest_mixture_of_other_formulas": [{"formula": "Sr3Au4As2", "space_group": "C2/m", "share_of_atoms": 0.75, "formation_energy_eV_per_atom": -0.928, "structure_is_from": "Alexandria"}, {"formula": "SrAs3", "space_group": "C2/m", "share_of_atoms": 0.133, "formation_energy_eV_per_atom": -0.746, "structure_is_from": "the Materials Project"}, {"formula": "Sr3As4", "space_group": "Fdd2", "share_of_atoms": 0.117, "formation_energy_eV_per_atom": -1.163, "structure_is_from": "the Materials Project"}], "energy_above_that_mixture_meV_per_atom": -113}, "structure": {"cell": {"a": 4.464, "c": 12.712}, "sites": [["Sr", "1a", 0, 0, 0], ["Sr", "2g", 0, 0, 0.3343], ["Au", "1d", "1/3", "2/3", 0.5], ["Au", "2i", "2/3", "1/3", 0.1642], ["As", "1f", "2/3", "1/3", 0.5], ["As", "2h", "1/3", "2/3", 0.1715]], "relaxed_in": "r²SCAN+rVV10", "before_relaxation": {"source": "a calculated one from the Alexandria database", "space_group": "P-6m2", "cell": {"a": 4.525, "c": 12.94}, "sites": [["Sr", "1a", 0, 0, 0], ["Sr", "2g", 0, 0, 0.3344], ["Au", "1d", "1/3", "2/3", 0.5], ["Au", "2i", "2/3", "1/3", 0.1648], ["As", "1f", "2/3", "1/3", 0.5], ["As", "2h", "1/3", "2/3", 0.1712]]}}, "notes_on_the_results": {"notes": ["Through its 6 As, each Sr shares faces with 2 Sr, edges with 6 Sr and 6 Au, and corners with 12 Sr (Sr–As–Sr 134 to 135°) and 6 Au. Through its 3 As, each Au shares edges with 6 Sr, and corners with 6 Sr and 6 Au (Au–As–Au 120°).", "The crystal lies 9 meV per atom above another structure of this formula, one from the Materials Project in space group P6_3/mmc. That structure has a formation energy of −1.053 eV per atom and 24.4 Å³ per atom, and is listed with 6 atoms in its primitive cell. On its own mesh of k-points, that structure's gap is zero in r²SCAN+rVV10.", "No lower state came from starting with parallel spins.", "It has no gap, as the valence and conduction bands overlap, by at least 0.45 eV.", "With spin–orbit coupling it has no gap, as the valence and conduction bands overlap by at least 0.38 eV. Without it there is none, as they overlap by at least 0.45 eV. The two overlaps come from different k-points, so a change in them needn't all be the coupling's."], "on_the_method": {"known_error": "On compounds with a large volume per atom in our tests, it missed measured formation enthalpies by 0.06 eV per atom and volumes by 1.7% on average. Its competing phases and elements may have used any of our builds. Put on one zero, their energies agreed within 0.13 meV per atom in nine of ten, but about one magnetic run in fifty ended in another state."}}, "run_times": {"relaxation_and_ground_state": ["The learned potential PET-MAD, first guess at the structure, which DFT may not use (9 atoms): 14 s on 4 vCPUs (AMD EPYC).", "r²SCAN+rVV10 single point, 5 runs (9 atoms): from 7 s (192 k-points, light settings) to 54 s (484 k-points) on 4 vCPUs, summing to 1.8 min.", "r²SCAN+rVV10 relaxation (9 atoms, 243 k-points, 5 steps): 13 s on 16 vCPUs (Intel Xeon).", "r²SCAN+rVV10 single point with band energies, 2 runs (9 atoms, 243 k-points): 20 s (bands at 120 k-points) and 32 s (bands at 301 k-points) on 16 vCPUs (Intel Xeon).", "r²SCAN+rVV10 single point with band energies, 2 runs (9 atoms, 243 k-points): 19 s (bands at 14 k-points) and 23 s (bands at 12 k-points) on 4 vCPUs (Intel Xeon).", "r²SCAN+rVV10 single point with density of states (9 atoms, 147 k-points, 1,176-point k-mesh for the density of states): 24 s on 16 vCPUs (Intel Xeon).", "r²SCAN+rVV10+SOC single point with density of states (9 atoms, 147 k-points, 1,176-point k-mesh for the density of states): 54 s on 16 vCPUs (Intel Xeon).", "r²SCAN+rVV10+SOC single point with band energies (9 atoms, 147 k-points, bands at 7 k-points): 15 s on 16 vCPUs (Intel Xeon).", "Together these used 53 vCPU-minutes."]}}